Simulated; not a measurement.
{"formula": "KAlMo2O8", "space_group": "P-3m1", "property": "Seebeck coefficient against doping and temperature", "of": {"carriers": "holes"}, "method": {"name": "Boltzmann equation at a constant relaxation time, on r²SCAN's bands with spin–orbit coupling", "program": "The DFT code and BoltzTraP2 26.3.1", "known_error": "In our only tests with gaps over 1 eV in r²SCAN, on three oxides and TiCoSb, whose gaps reach 2.2 eV, it fell short of all 14 measured coefficients, typically by a third."}, "notes": ["BoltzTraP2 interpolated the bands from 98 k-points that symmetry leaves distinct, and misses further points near the edges by about 1 meV.", "Each mass is that of one parabolic band with as many holes and the same conductivity or Seebeck coefficient.", "While one sign of carrier conducts, the coefficient depends on how the relaxation time changes with energy, and not on its length. The second set of values has scattering in proportion to the density of states, which in doped crystals missed measurements by more, nearly always falling short, and sometimes had the wrong sign.", "Doping only moves the Fermi level in the static crystal's bands, which is crude at 10²¹ per cm³. Phonon drag and polarons are left out, and whether the crystal can be so doped or so heated isn't calculated.", "The remaining notes are on the crystal's structure and ground state.", "In a wide-gap oxide of Ti, V, Nb, Ta, Mo or W, the gap in r²SCAN is typically 0 to 15% below the measured edge of absorption, by our tests."], "caution": "Some of these results are doubtful; see the notes after them.", "structure": {"cell": {"a": 5.554, "c": 7.024}, "sites": [["K", "1a", 0, 0, 0], ["Al", "1b", 0, 0, 0.5], ["Mo", "2d", "1/3", "2/3", 0.2618], ["O", "2d", "1/3", "2/3", 0.0166], ["O", "6i", 0.158, 0.842, 0.341]], "relaxed_in": "r²SCAN", "starting_structure": "a calculated one from the Materials Project"}, "values": {"net_doping_per_cm3": [1e+18, 1e+19, 1e+20, 1e+21], "seebeck_coefficient_microvolt_per_K": {"300 K": [677, 479, 284, 124], "600 K": [783, 585, 388, 203], "900 K": [839, 641, 443, 250]}, "seebeck_coefficient_with_scattering_by_density_of_states_microvolt_per_K": {"300 K": [634, 436, 237, 45], "600 K": [710, 511, 314, 125], "900 K": [769, 571, 373, 182]}, "seebeck_coefficient_by_axis_microvolt_per_K": {"a": {"300 K": [672, 474, 277, 113], "600 K": [774, 576, 379, 195], "900 K": [834, 635, 438, 246]}, "c": {"300 K": [950, 750, 542, 262], "600 K": [879, 681, 480, 265], "900 K": [885, 686, 488, 284]}}, "conductivity_over_relaxation_time_1e18_per_ohm_m_s": {"300 K": [0.0093, 0.093, 0.92, 8.1], "600 K": [0.0072, 0.072, 0.71, 6.5], "900 K": [0.0056, 0.056, 0.56, 5.3]}, "conductivity_over_relaxation_time_by_axis_1e18_per_ohm_m_s": {"a": {"300 K": [0.014, 0.14, 1.3, 11], "600 K": [0.0099, 0.098, 0.97, 8.7], "900 K": [0.0075, 0.075, 0.74, 6.9]}, "c": {"300 K": [0.00057, 0.0058, 0.066, 1.7], "600 K": [0.0018, 0.018, 0.19, 2.2], "900 K": [0.002, 0.02, 0.2, 2.0]}}, "fermi_level_below_the_valence_band_top_eV": {"300 K": [-0.15, -0.09, -0.02, 0.06], "600 K": [-0.35, -0.23, -0.11, 0.02], "900 K": [-0.59, -0.41, -0.23, -0.04]}, "conductivity_mass_in_electron_masses": {"300 K": [3.0, 3.0, 3.1, 3.5], "600 K": [3.9, 3.9, 4.0, 4.3], "900 K": [5.0, 5.0, 5.0, 5.3]}, "seebeck_mass_in_electron_masses": {"300 K": [4.2, 4.2, 4.1, 4.7], "600 K": [4.7, 4.7, 4.7, 4.9], "900 K": [4.9, 4.9, 4.9, 4.9]}, "highest_power_factor_over_relaxation_time_1e10_W_per_m_K2_s": {"300 K": 12, "600 K": 27, "900 K": 33}, "doping_at_that_power_factor_per_cm3": {"300 K": 1e+21, "600 K": 1e+21, "900 K": 1e+21}, "seebeck_coefficient_at_that_power_factor_microvolt_per_K": {"300 K": 124, "600 K": 203, "900 K": 250}, "gap_of_these_bands_eV": 4.35}, "ground_state": {"method": "r²SCAN", "program": "dft", "energy_above_hull_meV_per_atom": 0, "magnetic_order": "none"}, "notes_on_the_results": {"notes": ["The bands have a gap of 4.35 eV, against a gap of 4.36 eV without spin–orbit coupling.", "Within 0.3 eV of their top, the valence bands have maxima at Γ (one valley), at M (3 valleys, 0.09 eV lower), at a point near k = (0, 0.17, 0.2) (6 valleys, 0.18 eV lower), at A (one valley, 0.21 eV lower) and further off at other points. Here k is in the reciprocal axes of the conventional cell. Valleys with a barrier of under 15 meV between them count as one.", "The values without an axis are for grains of all orientations side by side. It can conduct under 5% as well along c as it does at best, so the coefficient there is of little use.", "The highest power factor is sought among the dopings of 10¹⁷ to 10²¹ per cm³ that give the coefficient the carriers' own sign, and leave the Fermi level within 0.5 eV of the gap. At 300, 600 and 900 K it is still rising at one of those limits."]}, "run_times": {"this_property": ["r²SCAN+SOC single point with band energies, 2 runs (12 atoms, 4×4×4 k-mesh): 9 s (bands at 38 k-points) and 17 s (bands at 88 k-points) on 16 vCPUs (AMD EPYC).", "BoltzTraP2, band interpolation and Boltzmann transport (12 atoms, 12 bands, 98 irreducible k-points): 5 s on 4 vCPUs (AMD EPYC).", "BoltzTraP2, band interpolation and search for valleys (12 atoms, 12 bands, 98 irreducible k-points): 3 s on 4 vCPUs (AMD EPYC).", "Together these used 7.5 vCPU-minutes."]}}